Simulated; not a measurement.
{"material": "amorphous SiO₂/largely crystalline HfO₂ with an oxide layer of 50% P and 50% Zr", "family": "dipole layers between amorphous silica and largely crystalline hafnia", "design": {"dopant": "Zr", "codopant": "P", "share": 50}, "added_cations_1e14_per_cm2": {"P": 3.63, "Zr": 3.63}, "method": "Learned potentials made this structure. NEP89 quenched the two films, and PET-MAD relaxed them, and then, with every mass set to 25 u, melted the middle of the stack at 5000 K, held it at 3200 K for 4.5 ps, cooled it to 1400 K in 9 ps and then to 100 K, and relaxed it. r²SCAN at 500 eV (PAW, Γ point, dipole correction) then relaxed it for up to 12 steps, towards 0.12 eV/Å. Atoms tagged 0 stayed where the potentials put them, and those tagged 2 moved as one body. The undoped stacks' and crystalline oxides' values were calculated beforehand in the DFT code, with the same PAW files. A threshold shift is the vacuum step of a blank, which is the same stack with a layer of HfO₂, less this stack's. In trials with P alone, no chain of bonds joined the silica to the hafnia in 3 of 16 cells. The shift of such a cell is that of two separate faces with the oxide between them, and not of a bonded gate stack.", "check_against_measurements": "This method missed its check: for six elements, differences between mean shifts were 0.32 V off, where 0.25 was allowed and predicting no change gives 0.44. That supports a large change's direction, and not its size. The other quantities are unchecked. No measured shift was compared for P. No measured shift was compared for Zr.", "limits": "There is no silicon channel, gate metal or fixed charge, and the layer was put at the interface by hand. The potentials have no explicit long-range electrostatics. PET-MAD's energies favour large dipoles more than r²SCAN's do, so it probably exaggerates differences between layers. The slab's free faces can set its gap. The melt's height is fixed by an assumed volume for each oxide, which the added thickness mostly repeats.", "note": "This is one small glass. Its step scatters from glass to glass by 0.6 to 1.2 V, depending on the layer, so only the mean of many is a prediction. A state's shares are as the DFT code divides it among the atoms, and another division would give other shares.", "zero_of_the_shifts": "The blank only adds HfO₂ to HfO₂, which should shift nothing, yet its vacuum step lies 0.26 ± 0.05 V from that of the stack with no layer, for an unknown cause. So the zero of these shifts is unsure by about that much, and those from the blank were mostly more negative than the measured ones.", "threshold_shift_of_all_cells_V": {"mean": -0.347, "standard_error": 0.082, "cells": 127, "mean_from_the_stack_with_no_layer": -0.082}, "r2SCAN": {"vacuum_step_hafnia_less_silica_eV": -2.939, "slab_gap_eV": 3.448, "highest_filled_state_shares": {"O": 0.96, "Si": 0.03, "Hf": 0.0, "P": 0.0, "Zr": 0.01}, "lowest_empty_state_shares": {"O": 0.4, "Si": 0.0, "Hf": 0.6, "P": 0.0, "Zr": 0.0}, "threshold_shift_V": 0.553, "largest_force_left_eV_per_angstrom": 0.117, "dopants": {"P": {"effective_coordination_number": 3.96, "oxygen_bond_angstrom": 1.539, "share_of_its_oxygens_on_Si": 0.12, "share_of_its_oxygens_on_Hf": 0.56}, "Zr": {"effective_coordination_number": 4.74, "oxygen_bond_angstrom": 2.046, "share_of_its_oxygens_on_Si": 0.35, "share_of_its_oxygens_on_Hf": 0.45}}, "Si_O_Si_bridges": 43, "oxygens_on_one_Si": 10, "O_O_bonds": 0}, "structure_from_the_learned_potentials": {"cell_angstrom": [10.5, 10.5, 30.0], "elements": "O Si Si Si O O O Si O O O Si Si O Si O Si Si Si O Si O O Si O O O Si Si O O O O O Si O O Si O O Si O O O O Si O O Si O O O O Si O Si O O O Si Si O O Si O O O O O O O O Hf O O Hf O O O O Hf O O Hf Hf O Hf O O O Hf O Hf O O O O O Hf O Hf O O O Hf O O Hf O O Hf Hf O O Hf O O O O Hf Hf O O O O Hf O Hf O O Hf O O O Hf O O O Hf O Hf O O Hf O O P Zr O O O Zr O O O O Zr O P O P O O Zr O O P O O O", "tags": "11100011111001000110111001011001110001011000001100101011000001110010000121212211121221122211111221212111221211112122221122111122221211222222112111111111111111111111111111", "positions_angstrom": [[3.831, 2.757, 12.567], [4.344, 4.004, 11.658], [6.23, 7.468, 9.37], [1.159, 3.825, 6.124], [6.919, 7.622, 6.139], [6.469, 1.469, 6.361], [8.381, 2.526, 10.456], [9.335, 3.619, 11.161], [0.593, 9.133, 13.961], [7.293, 7.503, 16.277], [2.105, 9.758, 10.522], [8.874, 3.632, 6.449], [10.361, 4.846, 8.624], [1.648, 2.143, 13.937], [3.841, 4.795, 5.927], [1.033, 4.197, 7.71], [7.846, 0.888, 7.038], [8.421, 0.944, 10.111], [3.831, 9.54, 10.281], [4.77, 3.497, 5.528], [6.998, 5.524, 11.818], [10.016, 0.55, 10.367], [0.885, 2.287, 17.299], [8.081, 8.376, 7.023], [1.217, 0.791, 8.36], [10.383, 4.17, 10.064], [1.856, 8.238, 7.541], [5.372, 0.281, 14.791], [0.778, 10.303, 9.612], [8.982, 2.022, 6.742], [10.392, 9.069, 8.993], [5.917, 4.295, 11.778], [6.248, 8.795, 12.47], [6.935, 6.294, 13.216], [2.26, 1.358, 7.258], [3.602, 4.779, 7.526], [3.718, 9.927, 8.751], [9.849, 9.97, 14.561], [2.317, 4.683, 5.335], [8.457, 4.84, 11.699], [3.268, 2.12, 13.977], [7.567, 8.204, 8.582], [1.594, 2.268, 6.109], [10.159, 4.002, 5.497], [4.715, 6.122, 5.606], [6.066, 3.047, 6.411], [3.603, 5.356, 12.288], [7.384, 0.216, 11.105], [0.318, 7.854, 8.017], [0.245, 6.421, 8.79], [4.654, 0.02, 11.27], [8.157, 9.908, 6.482], [10.233, 3.013, 12.351], [4.162, 3.597, 8.469], [9.798, 0.965, 13.945], [6.122, 10.323, 12.038], [7.372, 3.883, 5.887], [3.384, 2.216, 8.07], [7.768, 0.681, 8.624], [3.17, 9.232, 7.374], [5.41, 7.195, 6.616], [3.996, 3.865, 10.068], [6.808, 6.483, 10.506], [0.069, 2.352, 13.76], [5.585, 6.609, 8.13], [2.811, 0.039, 6.481], [4.932, 8.264, 10.067], [9.612, 7.793, 6.896], [8.996, 4.578, 7.772], [4.389, 8.449, 6.684], [5.712, 3.369, 7.983], [5.983, 1.137, 16.069], [4.103, 0.05, 24.236], [4.218, 4.871, 20.263], [5.575, 0.051, 22.852], [5.458, 10.298, 20.291], [2.81, 8.808, 24.609], [8.095, 7.049, 22.657], [9.897, 6.786, 15.265], [6.84, 8.905, 21.099], [2.249, 10.472, 20.343], [8.099, 3.55, 22.658], [1.904, 4.637, 16.872], [4.103, 3.551, 24.239], [6.687, 5.303, 23.143], [1.441, 8.629, 21.033], [5.945, 4.929, 19.094], [5.57, 7.052, 22.849], [0.004, 1.8, 24.66], [0.004, 8.802, 24.662], [10.114, 0.773, 17.727], [9.815, 4.437, 17.18], [2.532, 3.679, 20.474], [6.823, 1.234, 20.824], [1.779, 5.556, 20.997], [2.85, 0.052, 22.651], [5.251, 8.799, 24.664], [0.198, 0.183, 19.545], [9.355, 3.55, 24.24], [6.958, 5.197, 21.022], [1.437, 5.305, 23.137], [3.936, 0.975, 19.892], [9.438, 2.053, 20.907], [7.534, 3.515, 19.084], [1.44, 1.802, 23.136], [0.319, 7.054, 22.846], [7.497, 6.451, 18.591], [6.69, 1.801, 23.144], [6.085, 9.77, 18.483], [9.454, 5.74, 20.606], [7.707, 7.145, 20.534], [8.928, 6.347, 16.896], [5.575, 3.552, 22.852], [10.191, 7.103, 18.221], [1.439, 8.803, 23.135], [0.324, 0.052, 22.846], [0.002, 5.302, 24.662], [5.248, 5.302, 24.665], [2.923, 3.211, 18.455], [8.697, 3.846, 20.638], [9.353, 7.051, 24.239], [8.101, 0.045, 22.659], [4.024, 8.337, 17.377], [8.49, 9.216, 14.212], [0.8, 3.95, 19.227], [8.81, 0.23, 20.603], [2.848, 3.553, 22.655], [9.358, 0.048, 24.238], [8.062, 5.303, 24.613], [8.064, 1.803, 24.614], [0.314, 7.142, 20.052], [2.808, 5.307, 24.608], [5.486, 7.063, 19.749], [8.323, 0.63, 18.636], [6.689, 8.801, 23.142], [2.844, 7.06, 22.653], [0.323, 3.553, 22.847], [2.812, 1.804, 24.608], [4.1, 7.053, 24.237], [5.252, 1.801, 24.665], [3.605, 6.988, 20.639], [3.924, 8.974, 20.684], [8.062, 8.8, 24.615], [5.924, 7.84, 17.69], [3.77, 2.971, 15.246], [2.148, 9.65, 18.36], [9.019, 3.647, 16.129], [6.744, 1.77, 17.734], [5.097, 5.868, 17.476], [8.609, 2.25, 16.724], [9.272, 8.465, 20.43], [6.935, 8.046, 14.17], [6.168, 0.707, 13.414], [2.405, 7.216, 18.946], [1.755, 1.873, 21.053], [5.423, 3.331, 17.778], [3.99, 4.364, 16.55], [9.932, 3.367, 14.913], [2.581, 8.31, 17.794], [7.845, 4.562, 15.869], [3.197, 5.943, 13.678], [4.17, 5.537, 14.803], [3.073, 7.464, 13.624], [1.162, 7.433, 14.736], [1.758, 5.503, 14.03], [10.057, 10.103, 16.195], [1.49, 3.567, 17.894], [1.774, 7.881, 16.592], [5.566, 9.224, 15.186], [3.825, 0.64, 14.357]]}, "structure_after_r2SCAN": {"cell_angstrom": [10.5, 10.5, 30.0], "elements": "O Si Si Si O O O Si O O O Si Si O Si O Si Si Si O Si O O Si O O O Si Si O O O O O Si O O Si O O Si O O O O Si O O Si O O O O Si O Si O O O Si Si O O Si O O O O O O O O Hf O O Hf O O O O Hf O O Hf Hf O Hf O O O Hf O Hf O O O O O Hf O Hf O O O Hf O O Hf O O Hf Hf O O Hf O O O O Hf Hf O O O O Hf O Hf O O Hf O O O Hf O O O Hf O Hf O O Hf O O P Zr O O O Zr O O O O Zr O P O P O O Zr O O P O O O", "tags": "11100011111001000110111001011001110001011000001100101011000001110010000121212211121221122211111221212111221211112122221122111122221211222222112111111111111111111111111111", "positions_angstrom": [[3.789, 2.826, 12.546], [4.337, 4.044, 11.623], [6.219, 7.486, 9.355], [1.159, 3.825, 6.124], [6.919, 7.622, 6.139], [6.469, 1.469, 6.361], [8.358, 2.513, 10.468], [9.333, 3.618, 11.117], [0.565, 9.362, 13.759], [7.318, 7.667, 16.035], [2.094, 9.741, 10.518], [8.874, 3.632, 6.449], [10.361, 4.846, 8.624], [1.628, 2.205, 13.961], [3.841, 4.795, 5.927], [1.033, 4.197, 7.71], [7.846, 0.888, 7.038], [8.411, 0.932, 10.106], [3.808, 9.549, 10.275], [4.77, 3.497, 5.528], [7.006, 5.528, 11.779], [10.001, 0.544, 10.364], [0.826, 2.514, 17.082], [8.081, 8.376, 7.023], [1.217, 0.791, 8.36], [10.392, 4.159, 10.044], [1.856, 8.238, 7.541], [5.373, 0.389, 14.772], [0.77, 10.305, 9.606], [8.982, 2.022, 6.742], [10.392, 9.069, 8.993], [5.906, 4.321, 11.813], [6.069, 8.849, 12.448], [7.0, 6.344, 13.156], [2.26, 1.358, 7.258], [3.602, 4.779, 7.526], [3.718, 9.927, 8.751], [9.787, 10.117, 14.396], [2.317, 4.683, 5.335], [8.458, 4.836, 11.662], [3.248, 2.208, 13.963], [7.567, 8.204, 8.582], [1.594, 2.268, 6.109], [10.159, 4.002, 5.497], [4.715, 6.122, 5.606], [6.066, 3.047, 6.411], [3.577, 5.439, 12.101], [7.361, 0.195, 11.092], [0.318, 7.854, 8.017], [0.245, 6.421, 8.79], [4.61, 0.097, 11.219], [8.157, 9.908, 6.482], [10.31, 3.048, 12.253], [4.162, 3.597, 8.469], [9.711, 1.158, 13.93], [6.058, 10.378, 11.99], [7.372, 3.883, 5.887], [3.384, 2.216, 8.07], [7.768, 0.681, 8.624], [3.17, 9.232, 7.374], [5.41, 7.195, 6.616], [4.008, 3.857, 10.055], [6.791, 6.491, 10.488], [0.073, 2.481, 13.701], [5.585, 6.609, 8.13], [2.811, 0.039, 6.481], [4.926, 8.283, 10.068], [9.612, 7.793, 6.896], [8.996, 4.578, 7.772], [4.389, 8.449, 6.684], [5.712, 3.369, 7.983], [5.976, 1.347, 15.962], [4.02, 0.381, 23.944], [4.146, 5.199, 19.979], [5.492, 0.382, 22.559], [5.374, 10.576, 19.98], [2.728, 9.139, 24.316], [8.013, 7.38, 22.364], [9.835, 6.986, 15.014], [6.764, 9.229, 20.821], [2.176, 10.79, 20.035], [8.016, 3.881, 22.365], [1.782, 4.894, 16.572], [4.02, 3.882, 23.946], [6.604, 5.634, 22.85], [1.364, 8.956, 20.758], [5.891, 5.27, 18.81], [5.488, 7.383, 22.556], [-0.079, 2.131, 24.367], [-0.079, 9.133, 24.369], [10.074, 0.964, 17.465], [9.783, 4.652, 16.988], [2.462, 4.013, 20.186], [6.709, 1.546, 20.474], [1.694, 5.877, 20.718], [2.767, 0.383, 22.358], [5.168, 9.13, 24.372], [0.131, 0.511, 19.334], [9.272, 3.881, 23.947], [6.885, 5.531, 20.74], [1.354, 5.636, 22.844], [3.85, 1.233, 19.488], [9.348, 2.365, 20.674], [7.505, 3.838, 18.818], [1.358, 2.134, 22.843], [0.236, 7.385, 22.554], [7.436, 6.75, 18.323], [6.608, 2.132, 22.852], [6.069, 10.059, 18.215], [9.381, 6.069, 20.344], [7.625, 7.476, 20.231], [8.916, 6.566, 16.681], [5.492, 3.883, 22.559], [10.154, 7.398, 17.964], [1.356, 9.134, 22.842], [0.241, 0.384, 22.553], [-0.081, 5.633, 24.369], [5.166, 5.633, 24.372], [2.828, 3.55, 18.176], [8.658, 4.164, 20.361], [9.27, 7.382, 23.946], [8.018, 0.376, 22.366], [3.917, 8.724, 17.199], [8.462, 9.367, 13.926], [0.71, 4.231, 18.978], [8.76, 0.528, 20.335], [2.765, 3.884, 22.362], [9.275, 0.38, 23.945], [7.979, 5.634, 24.32], [7.981, 2.134, 24.321], [0.249, 7.46, 19.798], [2.725, 5.638, 24.315], [5.405, 7.399, 19.444], [8.295, 0.878, 18.391], [6.606, 9.132, 22.849], [2.761, 7.392, 22.36], [0.24, 3.884, 22.554], [2.729, 2.135, 24.315], [4.017, 7.384, 23.944], [5.169, 2.132, 24.372], [3.546, 7.31, 20.344], [3.832, 9.291, 20.422], [7.979, 9.132, 24.322], [5.838, 8.194, 17.301], [3.757, 3.127, 15.176], [1.914, 9.911, 18.042], [8.982, 3.854, 15.938], [6.7, 2.067, 17.599], [5.026, 6.19, 17.183], [8.584, 2.462, 16.53], [9.196, 8.785, 20.144], [6.978, 8.113, 14.016], [6.138, 0.755, 13.371], [2.315, 7.51, 18.684], [1.721, 2.195, 20.764], [5.357, 3.636, 17.589], [3.901, 4.614, 16.368], [9.924, 3.591, 14.748], [2.458, 8.589, 17.511], [7.806, 4.755, 15.674], [3.104, 6.09, 13.429], [4.042, 5.726, 14.595], [2.994, 7.609, 13.317], [1.093, 7.612, 14.44], [1.658, 5.659, 13.743], [9.936, 10.166, 16.039], [1.363, 3.853, 17.618], [1.746, 8.07, 16.286], [5.624, 9.341, 15.26], [3.812, 0.734, 14.385]]}, "run_times": ["melt and quench of 2 cells with the learned potential PET-MAD, 64 runs (170 atoms): 2,089 to 5,265 s each on 4 vCPUs (AMD EPYC, Intel Xeon).", "r²SCAN relaxation, 128 runs (170 atoms): 126 to 1,198 s each on 16 vCPUs (AMD EPYC, Intel Xeon).", "HSE06 single point, 4 runs (170 atoms): 763 to 935 s each on 16 vCPUs (Intel Xeon)."]}